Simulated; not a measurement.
{"material": "amorphous SiO₂/largely crystalline HfO₂ with an oxide layer of 75% Rb and 25% Mg", "family": "dipole layers between amorphous silica and largely crystalline hafnia", "design": {"dopant": "Rb", "codopant": "Mg", "share": 25}, "added_cations_1e14_per_cm2": {"Mg": 1.81, "Rb": 5.44}, "method": "Learned potentials made this structure. NEP89 quenched the two films, and PET-MAD relaxed them, and then, with every mass set to 25 u, melted the middle of the stack at 5000 K, held it at 3200 K for 4.5 ps, cooled it to 1400 K in 9 ps and then to 100 K, and relaxed it. r²SCAN at 500 eV (PAW, Γ point, dipole correction) then relaxed it for up to 12 steps, towards 0.12 eV/Å. Atoms tagged 0 stayed where the potentials put them, and those tagged 2 moved as one body. The undoped stacks' and crystalline oxides' values were calculated beforehand in the DFT code, with the same PAW files. A threshold shift is the vacuum step of a blank, which is the same stack with a layer of HfO₂, less this stack's.", "check_against_measurements": "This method missed its check: for six elements, differences between mean shifts were 0.32 V off, where 0.25 was allowed and predicting no change gives 0.44. That supports a large change's direction, and not its size. The other quantities are unchecked. No measured shift was compared for Rb.", "limits": "There is no silicon channel, gate metal or fixed charge, and the layer was put at the interface by hand. The potentials have no explicit long-range electrostatics. PET-MAD's energies favour large dipoles more than r²SCAN's do, so it probably exaggerates differences between layers. The slab's free faces can set its gap. The melt's height is fixed by an assumed volume for each oxide, which the added thickness mostly repeats.", "note": "This is one small glass. Its step scatters from glass to glass by 0.6 to 1.2 V, depending on the layer, so only the mean of many is a prediction. A state's shares are as the DFT code divides it among the atoms, and another division would give other shares.", "zero_of_the_shifts": "The blank only adds HfO₂ to HfO₂, which should shift nothing, yet its vacuum step lies 0.26 ± 0.05 V from that of the stack with no layer, for an unknown cause. So the zero of these shifts is unsure by about that much, and those from the blank were mostly more negative than the measured ones.", "threshold_shift_of_all_cells_V": {"mean": -1.719, "standard_error": 0.12, "cells": 122, "mean_from_the_stack_with_no_layer": -1.463}, "r2SCAN": {"vacuum_step_hafnia_less_silica_eV": 0.795, "slab_gap_eV": 3.228, "highest_filled_state_shares": {"Si": 0.0, "O": 0.93, "Hf": 0.05, "Rb": 0.02, "Mg": 0.0}, "lowest_empty_state_shares": {"Si": 0.24, "O": 0.67, "Hf": 0.01, "Rb": 0.07, "Mg": 0.0}, "threshold_shift_V": -2.421, "largest_force_left_eV_per_angstrom": 0.683, "dopants": {"Mg": {"effective_coordination_number": 4.26, "oxygen_bond_angstrom": 1.994, "share_of_its_oxygens_on_Si": 0.22, "share_of_its_oxygens_on_Hf": 0.78}, "Rb": {"effective_coordination_number": 5.77, "oxygen_bond_angstrom": 2.96, "share_of_its_oxygens_on_Si": 0.52, "share_of_its_oxygens_on_Hf": 0.52}}, "Si_O_Si_bridges": 47, "oxygens_on_one_Si": 3, "O_O_bonds": 0}, "structure_from_the_learned_potentials": {"cell_angstrom": [10.5, 10.5, 29.0], "elements": "Si Si O O Si O O Si O Si Si Si O O O O Si Si O O O O Si O O O O O Si O Si O O O O O Si O Si O Si O O O O O O O O O Si O Si Si Si Si O Si O O O O O Si Si O O O O O O Si O O O O O O Hf O O O O O Hf O O Hf O Hf O O Hf O O O Hf Hf O Hf Hf O O Hf O O O O Hf Hf O Hf Hf Hf O O O O Hf O O O O O O O Hf O Hf Hf O O Hf O O O O Hf Hf Hf O Hf O O Rb O Mg Rb O Rb Rb O Rb O Mg Rb O", "tags": "1001111011100101110100101010010110101001110001111110100011100001001110101122122121122222211111211212222112122221212111122211111121222121212111221111111111111", "positions_angstrom": [[7.148, 4.613, 13.093], [10.06, 7.42, 6.269], [2.42, 7.739, 7.407], [3.688, 8.122, 9.731], [10.425, 0.173, 13.6], [0.65, 3.501, 9.403], [6.308, 5.699, 9.995], [6.4, 3.985, 6.815], [5.49, 10.372, 10.646], [2.256, 1.469, 11.969], [8.254, 2.381, 11.53], [7.18, 6.887, 5.962], [9.618, 8.591, 7.32], [3.79, 1.159, 12.368], [2.889, 2.609, 8.331], [0.662, 9.309, 9.807], [0.552, 3.503, 11.002], [7.55, 4.738, 9.519], [6.654, 5.325, 5.872], [0.239, 4.99, 11.582], [2.307, 5.9, 5.611], [6.117, 7.909, 5.232], [5.077, 5.212, 10.941], [0.992, 3.598, 6.805], [4.167, 4.259, 9.995], [8.722, 7.001, 5.403], [9.846, 7.438, 11.144], [6.251, 1.048, 8.379], [8.091, 9.01, 7.685], [5.702, 4.552, 12.273], [3.432, 8.661, 8.257], [2.007, 0.766, 10.551], [1.282, 1.062, 13.182], [0.709, 1.144, 8.252], [7.613, 3.432, 10.441], [4.889, 4.062, 7.384], [9.438, 5.888, 11.201], [2.571, 5.163, 8.086], [4.986, 8.916, 5.857], [1.87, 7.696, 11.586], [1.512, 0.065, 9.181], [8.244, 5.635, 12.275], [0.806, 8.001, 5.364], [0.138, 6.085, 7.029], [6.625, 2.439, 6.234], [5.882, 10.419, 13.353], [7.731, 0.999, 10.848], [7.026, 5.156, 14.55], [9.872, 2.494, 11.429], [8.924, 5.56, 9.713], [3.447, 7.822, 11.275], [2.778, 10.134, 8.25], [0.523, 8.54, 11.246], [1.266, 2.675, 8.14], [3.678, 4.028, 8.451], [6.469, 0.862, 6.754], [4.18, 6.417, 11.588], [4.85, 10.414, 12.168], [7.718, 3.059, 12.925], [7.447, 4.266, 8.014], [7.717, 10.283, 6.698], [4.834, 8.659, 7.463], [3.55, 8.438, 5.17], [6.777, 0.284, 9.73], [1.484, 5.181, 6.86], [7.299, 7.582, 7.448], [1.946, 3.065, 11.739], [7.683, 9.506, 9.203], [0.091, 9.427, 12.506], [5.354, 0.035, 5.829], [4.029, 8.98, 12.235], [2.321, 7.546, 5.792], [10.384, 7.779, 20.069], [8.966, 0.806, 13.386], [3.688, 4.318, 23.779], [6.134, 7.812, 23.827], [2.648, 0.812, 20.209], [6.454, 6.06, 22.014], [7.57, 0.812, 22.294], [1.099, 4.253, 16.197], [3.733, 6.057, 21.818], [7.852, 6.098, 18.167], [5.081, 7.85, 20.028], [8.987, 9.56, 21.818], [7.571, 4.311, 22.3], [8.941, 7.812, 23.775], [3.687, 0.813, 23.77], [2.322, 7.809, 22.296], [6.129, 0.808, 23.819], [1.404, 4.462, 18.07], [2.473, 9.561, 18.214], [0.122, 6.203, 18.106], [9.264, 9.493, 19.753], [5.075, 4.322, 19.991], [8.935, 0.814, 23.771], [8.174, 9.052, 15.224], [1.317, 7.813, 18.606], [10.235, 6.06, 23.404], [2.59, 7.784, 20.185], [2.322, 4.311, 22.301], [4.987, 9.558, 23.398], [6.452, 2.562, 22.012], [1.207, 9.561, 22.016], [6.51, 4.357, 18.632], [2.317, 2.528, 18.234], [6.133, 4.307, 23.83], [10.266, 4.052, 19.319], [8.981, 2.565, 21.818], [4.984, 6.058, 23.406], [2.319, 0.812, 22.299], [3.732, 2.568, 21.82], [9.248, 5.968, 19.64], [7.574, 7.81, 22.3], [3.816, 2.562, 19.627], [1.203, 6.059, 22.009], [7.777, 0.784, 20.038], [5.069, 0.848, 19.722], [7.838, 7.796, 20.185], [9.274, 2.277, 19.547], [8.939, 4.318, 23.776], [3.735, 9.558, 21.814], [1.202, 2.56, 22.009], [10.386, 0.636, 20.101], [10.38, 9.123, 17.89], [2.578, 4.4, 20.089], [5.265, 2.682, 18.022], [3.936, 9.639, 19.641], [5.383, 6.128, 18.129], [10.234, 9.559, 23.405], [3.931, 6.061, 19.697], [0.884, 7.808, 23.826], [0.878, 0.812, 23.828], [4.984, 2.56, 23.405], [5.373, 9.466, 18.017], [0.882, 4.308, 23.826], [7.808, 4.442, 20.196], [3.691, 7.811, 23.768], [6.56, 0.94, 18.283], [10.233, 2.561, 23.403], [6.514, 7.832, 18.664], [7.744, 2.726, 18.265], [9.16, 10.157, 16.601], [6.458, 9.559, 22.006], [8.981, 6.062, 21.818], [9.077, 3.095, 15.709], [2.639, 6.196, 18.094], [7.378, 0.238, 14.488], [2.52, 4.788, 14.04], [0.181, 10.355, 15.152], [5.556, 7.613, 15.391], [9.34, 6.54, 15.73], [7.402, 0.855, 16.345], [7.643, 8.535, 12.268], [9.941, 1.33, 17.743], [1.292, 0.753, 18.706], [2.916, 1.018, 15.906], [7.888, 9.483, 18.197]]}, "structure_after_r2SCAN": {"cell_angstrom": [10.5, 10.5, 29.0], "elements": "Si Si O O Si O O Si O Si Si Si O O O O Si Si O O O O Si O O O O O Si O Si O O O O O Si O Si O Si O O O O O O O O O Si O Si Si Si Si O Si O O O O O Si Si O O O O O O Si O O O O O O Hf O O O O O Hf O O Hf O Hf O O Hf O O O Hf Hf O Hf Hf O O Hf O O O O Hf Hf O Hf Hf Hf O O O O Hf O O O O O O O Hf O Hf Hf O O Hf O O O O Hf Hf Hf O Hf O O Rb O Mg Rb O Rb Rb O Rb O Mg Rb O", "tags": "1001111011100101110100101010010110101001110001111110100011100001001110101122122121122222211111211212222112122221212111122211111121222121212111221111111111111", "positions_angstrom": [[7.165, 4.586, 13.061], [10.06, 7.42, 6.269], [2.42, 7.739, 7.407], [3.709, 8.105, 9.712], [10.447, 0.291, 13.313], [0.665, 3.546, 9.362], [6.346, 5.636, 9.998], [6.4, 3.985, 6.815], [5.497, 10.355, 10.592], [2.345, 1.571, 11.858], [8.42, 2.202, 11.714], [7.18, 6.887, 5.962], [9.618, 8.591, 7.32], [3.86, 1.214, 12.3], [2.889, 2.609, 8.331], [0.662, 9.296, 9.727], [0.635, 3.588, 10.97], [7.593, 4.626, 9.57], [6.654, 5.325, 5.872], [0.305, 5.071, 11.514], [2.307, 5.9, 5.611], [6.117, 7.909, 5.232], [5.098, 5.194, 10.938], [0.992, 3.598, 6.805], [4.166, 4.275, 9.98], [8.722, 7.001, 5.403], [9.809, 7.446, 11.122], [6.251, 1.048, 8.379], [8.091, 9.01, 7.685], [5.719, 4.497, 12.247], [3.432, 8.661, 8.257], [2.068, 0.764, 10.5], [1.321, 1.131, 13.013], [0.709, 1.144, 8.252], [7.727, 3.375, 10.533], [4.889, 4.062, 7.384], [9.449, 5.875, 11.17], [2.571, 5.163, 8.086], [4.986, 8.916, 5.857], [1.864, 7.703, 11.516], [1.515, 0.068, 9.165], [8.285, 5.602, 12.283], [0.806, 8.001, 5.364], [0.138, 6.085, 7.029], [6.625, 2.439, 6.234], [5.929, 10.376, 13.254], [7.78, 0.984, 10.777], [6.935, 5.155, 14.504], [9.992, 2.565, 11.405], [8.925, 5.544, 9.69], [3.449, 7.816, 11.261], [2.778, 10.134, 8.25], [0.509, 8.52, 11.156], [1.266, 2.675, 8.14], [3.678, 4.028, 8.451], [6.469, 0.862, 6.754], [4.265, 6.458, 11.567], [4.859, 10.427, 12.104], [7.758, 3.055, 12.992], [7.447, 4.266, 8.014], [7.717, 10.283, 6.698], [4.834, 8.659, 7.463], [3.55, 8.438, 5.17], [6.804, 0.291, 9.717], [1.484, 5.181, 6.86], [7.299, 7.582, 7.448], [2.066, 3.143, 11.608], [7.689, 9.494, 9.188], [0.09, 9.502, 12.342], [5.354, 0.035, 5.829], [3.993, 9.02, 12.201], [2.321, 7.546, 5.792], [10.492, 7.445, 19.747], [8.994, 0.99, 12.964], [3.788, 3.944, 23.493], [6.233, 7.438, 23.541], [2.763, 0.422, 19.942], [6.552, 5.687, 21.729], [7.669, 0.439, 22.009], [1.43, 3.721, 16.023], [3.832, 5.683, 21.532], [7.942, 5.718, 17.888], [5.187, 7.473, 19.751], [9.086, 9.186, 21.532], [7.67, 3.938, 22.015], [9.04, 7.439, 23.49], [3.786, 0.439, 23.484], [2.421, 7.436, 22.01], [6.228, 0.434, 23.534], [1.507, 4.106, 17.884], [2.506, 9.215, 17.942], [0.203, 5.812, 17.81], [9.339, 9.129, 19.47], [5.175, 3.962, 19.732], [9.034, 0.441, 23.485], [8.327, 8.965, 14.752], [1.4, 7.449, 18.292], [10.334, 5.686, 23.118], [2.687, 7.422, 19.87], [2.421, 3.938, 22.015], [5.086, 9.184, 23.112], [6.551, 2.189, 21.726], [1.306, 9.187, 21.731], [6.613, 4.002, 18.393], [2.39, 2.151, 18.069], [6.232, 3.934, 23.544], [10.336, 3.673, 19.061], [9.08, 2.192, 21.532], [5.083, 5.685, 23.12], [2.418, 0.438, 22.013], [3.831, 2.194, 21.534], [9.33, 5.614, 19.359], [7.673, 7.436, 22.014], [3.927, 2.194, 19.376], [1.302, 5.686, 21.723], [7.873, 0.39, 19.762], [5.158, 0.494, 19.425], [7.949, 7.429, 19.875], [9.353, 1.908, 19.341], [9.038, 3.944, 23.49], [3.834, 9.184, 21.528], [1.301, 2.187, 21.723], [10.48, 0.254, 19.841], [10.417, 8.677, 17.447], [2.676, 4.058, 19.793], [5.336, 2.366, 17.709], [4.004, 9.265, 19.359], [5.456, 5.74, 17.837], [10.333, 9.186, 23.12], [4.024, 5.711, 19.424], [0.983, 7.434, 23.54], [0.977, 0.438, 23.542], [5.083, 2.187, 23.119], [5.434, 9.087, 17.738], [0.981, 3.934, 23.54], [7.914, 4.089, 19.92], [3.79, 7.437, 23.483], [6.638, 0.591, 18.035], [10.332, 2.187, 23.117], [6.585, 7.447, 18.382], [7.826, 2.352, 18.049], [9.218, 9.892, 16.357], [6.557, 9.185, 21.721], [9.08, 5.689, 21.532], [9.303, 2.917, 15.648], [2.741, 5.843, 17.795], [7.513, 0.2, 14.22], [4.302, 4.376, 15.443], [0.033, 10.567, 14.882], [5.638, 8.058, 15.118], [9.407, 6.367, 15.43], [7.46, 0.585, 16.098], [7.398, 8.307, 11.979], [10.021, 0.953, 17.506], [1.402, 0.413, 18.498], [2.521, 1.122, 15.604], [7.94, 9.14, 17.884]]}, "run_times": ["melt and quench of 2 cells with the learned potential PET-MAD, 64 runs (157 atoms): 2,213 to 6,063 s each on 4 vCPUs (AMD EPYC, Intel Xeon).", "r²SCAN relaxation, 122 runs (157 atoms): 121 to 1,077 s each on 16 vCPUs (AMD EPYC, Intel Xeon).", "HSE06 single point, 4 runs (157 atoms): 434 to 821 s each on 16 vCPUs (AMD EPYC, Intel Xeon)."]}